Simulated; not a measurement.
{"formula": "HfRhSb", "space_group": "F-43m", "property": "relaxed structure and formation energy", "method": {"name": "r²SCAN", "program": "dft", "known_error": "On compounds other than oxides and halides in our tests, it missed measured formation enthalpies by 0.06 eV per atom and volumes by 1.6% on average. Its competing phases and elements may have used one too. Put on one zero, their energies agreed within 0.13 meV per atom in nine of ten, but about one magnetic run in fifty ended in another state."}, "notes": ["A learned potential took the relaxation's first steps, and DFT finished it. No distortion of lower symmetry was looked for, except any that an order of spins or orbitals brings, so the crystal may be unstable against one.", "The values with spin–orbit coupling rest on a further run, with no atom moved. All the others leave it out.", "The hull is built from a list of measured and predicted phases of these elements, in the same method. Most of those were relaxed by a learned potential and then loosely by DFT, which in a few left the potential's cell as it was.", "In our tests the cohesive energies of 22 transition metals missed by 0.4 eV per atom on average, and a compound carries its elements' errors in proportion.", "The formation energy is relative to hcp Hf, fcc Rh and rhombohedral Sb.", "The gap in r²SCAN is typically 20 to 30% too narrow, by our tests."], "caution": "Some of these results are doubtful; see the notes after them.", "values": {"formation_energy_eV_per_atom": -1.057, "energy_above_hull_meV_per_atom": 0, "cohesive_energy_eV_per_atom": 5.84, "band_gap_eV": 1.24, "gap_is_direct": false, "least_direct_gap_eV": 1.93, "density_g_per_cm3": 10.89, "volume_Å3_per_atom": 20.49, "magnetic_order": "none", "formation_energy_with_spin_orbit_eV_per_atom": -1.053, "band_gap_with_spin_orbit_eV": 1.21, "least_direct_gap_with_spin_orbit_eV": 1.91, "dimensions_of_bonding": 3, "is_polar": false, "nearest_neighbours_Å": {"Hf–Rh": 2.71, "Rh–Sb": 2.71}, "neighbours": {"Hf": "4 Rh at 2.71 Å and 6 Sb at 3.13 Å", "Rh": "4 Sb at 2.71 Å and 4 Hf at 2.71 Å", "Sb": "4 Rh at 2.71 Å and 6 Hf at 3.13 Å"}, "lowest_mixture_of_other_formulas": [{"formula": "Hf2Rh5Sb", "space_group": "Pbam", "share_of_atoms": 0.5, "formation_energy_eV_per_atom": -0.921, "structure_is_from": "Alexandria"}, {"formula": "HfSb", "space_group": "Cmcm", "share_of_atoms": 0.417, "formation_energy_eV_per_atom": -0.624, "structure_is_from": "the Materials Project"}, {"formula": "RhSb3", "space_group": "Im-3", "share_of_atoms": 0.083, "formation_energy_eV_per_atom": -0.443, "structure_is_from": "the Materials Project"}], "energy_above_that_mixture_meV_per_atom": -299}, "structure": {"cell": {"a": 6.265}, "sites": [["Hf", "4a", 0, 0, 0], ["Rh", "4c", 0.25, 0.25, 0.25], ["Sb", "4b", 0.5, 0.5, 0.5]], "relaxed_in": "r²SCAN", "before_relaxation": {"source": "a calculated one from the Open Quantum Materials Database", "space_group": "F-43m", "cell": {"a": 6.287}, "sites": [["Hf", "4a", 0, 0, 0], ["Rh", "4c", 0.25, 0.25, 0.25], ["Sb", "4b", 0.5, 0.5, 0.5]]}}, "notes_on_the_results": {"notes": ["Learned potentials relaxed some other structures of this formula and put them higher, and DFT didn't calculate them, so one may still be lower.", "The relaxed crystal is itself among the listed phases.", "No moments survive from a start with parallel spins.", "The band gap is indirect, from Γ to X. The least direct gap lies at a point near k = (0.13, 0.06, 0). Here k is in the reciprocal axes of the conventional cell."]}, "run_times": {"relaxation_and_ground_state": ["The learned potential PET-MAD, first guess at the structure, which DFT may not use (3 atoms): 12 s on 4 vCPUs (AMD EPYC).", "r²SCAN single point, 3 runs (3 atoms): from 4 s (5×5×5 k-mesh) to 6 s (5×5×5 k-mesh, spin-polarised) on 4 vCPUs (AMD EPYC), summing to 15 s.", "r²SCAN relaxation (3 atoms, 5×5×5 k-mesh, 4 steps): 4 s on 4 vCPUs (AMD EPYC).", "r²SCAN single point with band energies, 5 runs (3 atoms, 5×5×5 k-mesh): from 3 s (bands at 15 k-points) to 5 s (bands at 19 k-points) on 4 vCPUs (AMD EPYC), summing to 22 s.", "r²SCAN+SOC single point with band energies (3 atoms, 5×5×5 k-mesh, bands at 10 k-points): 8 s on 4 vCPUs (AMD EPYC).", "Together these used 4.1 vCPU-minutes."]}}